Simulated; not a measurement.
{"formula": "HfZrO4", "space_group": "P2_1", "property": "a dopant's or impurity's charge states, levels and formation energy", "of": {"defect": "Se on O's site", "site": ["O", "2a", 0.428, 0.1385, 0.3663]}, "series": ["Guests on O's site in HfZrO4 (P2_1)", "Se on O's site in different crystals"], "results": {"r²SCAN": {"method": {"name": "r²SCAN supercell at one k-point, searched from several starting structures in PBEsol, with more supplied afterwards, corrected for its size, and set against HSE06's band edges, with the energies of the states that are stable or nearly so from a larger supercell of 192 atoms", "program": "VASP 6.6.1 for the supercells and the alignment of the band edges, and our DFT code for the host's permittivities, gap in HSE06 and competing phases, with our own scripts for the search, the relaxations and the size correction", "known_error": "As it's run here, against 16 measured levels of s and p elements on a site (12 in Si or Ge), this method was 0.09 eV off on average, or 7% of the gap (34% at worst), where guessing mid-gap is 31% off. That passed our mark. It gave no value for 2 more. The tests of the method as it's run here weren't blind: the calculation, and our rules for which values count, were refined after results on those cases had been seen, though nothing was fitted to them. Formation energies were checked only for 8 interstitial 3d metals in Si, and were 0.43 eV (16%) from measured ones on average, and mostly too low.", "formation_energies": "They are VASP's, all lowered by 0.11 eV, which is our DFT code's difference from it on single points at a charge of 0, each with its own elements. That is because VASP's PAW files here are lighter. At a charge of +4 the shifted energy still lies about 0.13 eV above our DFT code's."}, "values": {"host_band_gap_in_HSE06_eV": 5.71, "stable_charges": [6, 4, 2, 0], "further_charges_may_be_stable": true, "transition_levels": [{"charges": "+6/+4", "above_valence_band_eV": 0.95, "below_conduction_band_eV": 4.75}, {"charges": "+4/+2", "above_valence_band_eV": 1.27, "below_conduction_band_eV": 4.43}, {"charges": "+2/0", "above_valence_band_eV": 2.02, "below_conduction_band_eV": 3.69}], "formation_energy_with_fermi_level_at_valence_band_top_eV": {"+6": -5.01, "+5": -3.26, "+4": -3.1, "+3": -1.49, "+2": -0.55, "+1": 1.58, "0": 3.49}, "formation_energy_with_fermi_level_in_mid_gap_eV": 3.49, "growth_for_these_energies": {"favours_the_defect": "most", "chemical_potentials_from_elements_at_0_K_eV": {"Se": -0.21, "O": -3.46}, "in_equilibrium_with": ["the phases into which the crystal would decompose, in its place", "solid ZrSe₂ from the Materials Project", "solid ZrO₂ from the Materials Project"]}, "capture_of_a_carrier": {"charge_before": 2, "captures": "electron", "zero_phonon_line_eV": 3.57, "relaxation_energy_eV": 2.39, "mean_phonon_energy_meV": 45, "huang_rhys_factor": 52.6, "classical_barrier_to_nonradiative_capture_eV": 0.15, "emission_peak_if_radiative_eV": 1.18, "emission_width_at_300_K_eV": 0.92}}, "bader_charges": {"method": "Bader's partition of r²SCAN's density in our DFT code, on VASP's structures and spins, in units of e. They are usually much smaller than formal charges.", "by_the_cell's_charge": {"+6": {"guest": 1.88, "atom_that_it_replaces": -1.34, "nearest_neighbours": [{"element": "O", "count": 4, "mean_charge": -1.22, "in_the_perfect_crystal": -1.36}]}, "+4": {"guest": 0.81, "atom_that_it_replaces": -1.34, "nearest_neighbours": [{"element": "O", "count": 3, "mean_charge": -1.2, "in_the_perfect_crystal": -1.35}]}, "+2": {"guest": -0.07, "atom_that_it_replaces": -1.34, "nearest_neighbours": [{"element": "O", "count": 1, "mean_charge": -1.17, "in_the_perfect_crystal": -1.36}]}, "0": {"guest": -1.0, "atom_that_it_replaces": -1.34, "nearest_neighbours": [{"element": "Hf", "count": 1, "mean_charge": 2.62, "in_the_perfect_crystal": 2.74}, {"element": "Zr", "count": 3, "mean_charge": 2.59, "in_the_perfect_crystal": 2.69}, {"element": "O", "count": 6, "mean_charge": -1.35, "in_the_perfect_crystal": -1.36}]}, "−1": {"guest": -1.03, "atom_that_it_replaces": -1.34, "nearest_neighbours": [{"element": "Hf", "count": 1, "mean_charge": 2.6, "in_the_perfect_crystal": 2.74}, {"element": "Zr", "count": 3, "mean_charge": 2.51, "in_the_perfect_crystal": 2.69}, {"element": "O", "count": 6, "mean_charge": -1.36, "in_the_perfect_crystal": -1.36}]}}}, "second_code": {"method": "Our DFT code repeated the stable states in r²SCAN as single points on VASP's structures and spins, with its own PAW files and its own energies of the elements. It then searched each for a lower electronic state, with the spin free and the atoms held. The structures, the band edges, any change in a larger supercell and any hydrogen-like estimate are taken from the first calculation, so those aren't checked.", "levels_above_valence_band": {"(+6/+4)": {"VASP_eV": 0.95, "dft_eV": 0.94, "difference_as_percent_of_the_gap": -0.2}, "(+4/+2)": {"VASP_eV": 1.27, "dft_eV": 1.33, "difference_as_percent_of_the_gap": 0.9}, "(+2/0)": {"VASP_eV": 2.02, "dft_eV": 2.03, "difference_as_percent_of_the_gap": 0.2}}, "formation_energy_from_the_elements_in_mid_gap": {"VASP_eV": 6.85, "dft_eV": 6.74, "difference_as_percent": -1.6}, "search_by_charge": {"+6": "It found no state more than 0.05 eV lower.", "+4": "It found no state more than 0.05 eV lower.", "+2": "It found no state more than 0.05 eV lower.", "0": "It found no state more than 0.05 eV lower.", "−1": "It found no state more than 0.05 eV lower."}}, "g0w0": {"method": "Our DFT code ran G₀W₀ from r²SCAN, without spin–orbit coupling, on the host's own cell, with a k-mesh of 3×3×3, and on the defect's closed shells, with the supercell's 96 sites and one k-point. A closed shell's quasiparticle gives the level with the atoms held, and our own code corrects that for the cell's size, taking its charge as a point. VASP's energy of the relaxation that follows is added where an electron leaves, and subtracted where one arrives. A level that takes several electrons at once is the mean of its steps. These levels weren't converged in the cell's size or checked against measurements, and a d or f level can depend strongly on the functional from which G₀W₀ starts.", "host's_gap_eV": 6.01, "levels": {"(+4/+2)": {"r²SCAN's_level_as_percent_of_HSE06's_gap": 22, "G₀W₀'s_level_above_its_valence_band_eV": 1.22, "as_percent_of_its_gap": 20, "steps": [{"from_charge": 4, "to_charge": 3, "G₀W₀'s_level_with_the_atoms_held_eV": 3.68, "change_in_a_larger_supercell_eV": -0.15}, {"from_charge": 2, "to_charge": 3, "G₀W₀'s_level_with_the_atoms_held_eV": -0.03, "r²SCAN's_relaxation_energy_eV": 0.78, "change_in_a_larger_supercell_eV": -0.07}]}, "(+2/0)": {"r²SCAN's_level_as_percent_of_HSE06's_gap": 35, "G₀W₀'s_level_above_its_valence_band_eV": 2.1, "as_percent_of_its_gap": 35, "steps": [{"from_charge": 2, "to_charge": 1, "G₀W₀'s_level_with_the_atoms_held_eV": 4.64, "r²SCAN's_relaxation_energy_eV": 2.39, "change_in_a_larger_supercell_eV": 0.05}, {"from_charge": 0, "to_charge": 1, "G₀W₀'s_level_with_the_atoms_held_eV": 1.09, "r²SCAN's_relaxation_energy_eV": 0.8, "change_in_a_larger_supercell_eV": 0.01}]}}}}, "HSE06": {"method": {"name": "HSE06 supercell at one k-point, with the atoms relaxed from where r²SCAN left them after a search in PBEsol, and also from where the other hybrid did, and from the structures that were supplied afterwards, and corrected for its size, with r²SCAN's changes of energy in a larger supercell of 192 atoms", "program": "Our DFT code, after the semilocal runs in VASP 6.6.1, with our own scripts for the search, the relaxations and the size correction", "known_error": "As it's run here, against 18 measured levels of s and p elements on a site (13 in Si or Ge), this method was 0.08 eV off on average, or 9% of the gap (36% at worst), and mostly too high, where guessing mid-gap is 32% off. That passed our mark. The tests of the method as it's run here weren't blind: the calculation, and our rules for which values count, were refined after results on those cases had been seen, though nothing was fitted to them."}, "values": {"host_band_gap_eV": 5.74, "stable_charges": null, "transition_levels": [{"charges": "+6/+4", "above_valence_band_eV": 1.12, "below_conduction_band_eV": 4.62}, {"charges": "+4/+2", "above_valence_band_eV": 1.36, "below_conduction_band_eV": 4.38}, {"charges": "+2/0", "above_valence_band_eV": 2.12, "below_conduction_band_eV": 3.62}, {"charges": "0/-1", "above_valence_band_eV": null, "below_conduction_band_eV": null}]}}, "DD-RSH-CAM": {"method": {"name": "DD-RSH-CAM supercell at one k-point, with the atoms relaxed from where r²SCAN left them after a search in PBEsol, and also from where the other hybrid did, and from the structures that were supplied afterwards, and corrected for its size, with r²SCAN's changes of energy in a larger supercell of 192 atoms", "program": "Our DFT code, after the semilocal runs in VASP 6.6.1, with our own scripts for the search, the relaxations and the size correction", "known_error": "As it's run here, against 16 measured levels of s and p elements on a site (13 in Si or Ge), this method was 0.10 eV off on average, or 10% of the gap (42% at worst), and mostly too high, where guessing mid-gap is 31% off. That passed our mark. It gave no value for 2 more. The tests of the method as it's run here weren't blind: the calculation, and our rules for which values count, were refined after results on those cases had been seen, though nothing was fitted to them."}, "values": {"host_band_gap_eV": 6.72, "stable_charges": null, "transition_levels": [{"charges": "+6/+4", "above_valence_band_eV": 1.95, "below_conduction_band_eV": 4.77}, {"charges": "+4/+2", "above_valence_band_eV": 1.98, "below_conduction_band_eV": 4.75}, {"charges": "+2/0", "above_valence_band_eV": 2.77, "below_conduction_band_eV": 3.95}, {"charges": "0/-1", "above_valence_band_eV": null, "below_conduction_band_eV": null}]}}}, "formation_energy_from_the_elements_in_mid_gap": {"about": "The guest comes from its element at 0 K, and any atom that it replaces returns to its own, so no compound limits their chemical potentials. The Fermi level is in the middle of HSE06's gap, and each method has its own lowest charge there. The elements have r²SCAN's structures and magnetic orders in each method, but for weak moments and moves worth under 0.05 eV, and any change that r²SCAN found in a larger supercell is added in each. Unless it's noted otherwise, the r²SCAN and rev-vdW-DF2 values are VASP's, shifted by our DFT code's difference from it on single points in r²SCAN. The HSE06 value comes from the same code and supercells as its levels, with no dispersion forces. The rev-vdW-DF2 value comes from single points in VASP on r²SCAN's structures and spins, at each charge within 0.5 eV of the lowest in r²SCAN. HSE06's and rev-vdW-DF2's formation energies haven't been checked against measurements.", "r²SCAN": {"program": "VASP, shifted towards our DFT code", "charge": 0, "energy_eV": 6.74}, "HSE06": {"program": "our DFT code", "charge": 0, "energy_eV": 6.55, "by_charge_with_fermi_level_at_valence_band_top_eV": {"+6": -2.64, "+4": -0.4, "+2": 2.32, "0": 6.55}}, "rev-vdW-DF2": {"program": "VASP, shifted towards our DFT code", "charge": 0, "energy_eV": 6.63}, "agreement": {"on_the_sign": "they agree", "spread_eV": 0.19, "spread_as_percent_of_the_mean_size": 3}}, "explaining_quantities": {"about": "These are for the first supercell, and the charges that came out stable, except those whose energy is only an estimate. Each functional relaxes from the last one's structure, and stops once it's predicted to gain under 8 meV more (16 in r²SCAN, after its first step), so distances may be a few hundredths of an Å off its own minimum, or still the last one's. One k-point can split bonds that should be equal, by as much as 6% for a soft centre in a narrow gap, and so a splitting of that size doesn't show a real distortion. A guest's move off its site may be false too. Orbitals are Kohn–Sham ones at the supercell's one k-point, which misses the band edges, and count from that functional's own valence-band top with no correction for the cell's charge, so they aren't transition levels. The nearest atoms needn't all be bonded.", "host_band_edges_on_r²SCAN's_structure_with_the_mean_potentials_aligned": {"r²SCAN": {"valence_band_top_eV": 0.0, "conduction_band_bottom_eV": 4.57}, "HSE06": {"valence_band_top_eV": -0.73, "conduction_band_bottom_eV": 4.98}}, "host_static_permittivity_in_r²SCAN_principal_values": [20.5, 24.6, 25.8], "r²SCAN": {"moments_and_shares": "within VASP's atomic spheres", "nearest_atoms_of_the_replaced_atom_Å": {"Zr": [2.04, 2.15], "Hf": [2.13], "O": [2.53]}, "by_charge": {"+6": {"nearest_atoms_Å": {"O": [1.76, 1.9, 2.01]}, "guest_off_its_site_Å": 1.58, "largest_move_of_a_host_atom_Å": 0.75, "the_cell's_moment_μB": 0, "highest_filled_orbital": {"eV": -0.01, "percent_on_the_guest": 0}, "lowest_empty_orbital": {"eV": 3.3, "percent_on_the_guest": 27}}, "+4": {"nearest_atoms_Å": {"O": [2.0, 2.08], "Zr": [2.45]}, "guest_off_its_site_Å": 1.25, "largest_move_of_a_host_atom_Å": 0.84, "the_cell's_moment_μB": 0, "highest_filled_orbital": {"eV": -0.11, "percent_on_the_guest": 14}, "lowest_empty_orbital": {"eV": 2.8, "percent_on_the_guest": 28}}, "+2": {"nearest_atoms_Å": {"O": [1.9], "Zr": [2.46, 2.58], "Hf": [2.51]}, "guest_off_its_site_Å": 0.17, "largest_move_of_a_host_atom_Å": 0.75, "the_cell's_moment_μB": 0, "highest_filled_orbital": {"eV": 0.21, "percent_on_the_guest": 29}, "lowest_empty_orbital": {"eV": 3.41, "percent_on_the_guest": 38}}, "0": {"nearest_atoms_Å": {"Zr": [2.42, 2.56, 2.92], "Hf": [2.47], "O": [2.64, 2.73, 2.74, 2.84, 2.85, 2.94, 3.03]}, "guest_off_its_site_Å": 0.45, "largest_move_of_a_host_atom_Å": 0.43, "the_cell's_moment_μB": 0, "highest_filled_orbital": {"eV": 1.01, "percent_on_the_guest": 43}, "lowest_empty_orbital": {"eV": 4.48, "percent_on_the_guest": 1}}, "-1": {"is_settled": false, "nearest_atoms_Å": {"Zr": [2.44, 2.56, 2.93], "Hf": [2.46], "O": [2.65, 2.74, 2.76, 2.85, 2.86, 2.96, 3.02]}, "guest_off_its_site_Å": 0.43, "largest_move_of_a_host_atom_Å": 0.46, "the_cell's_moment_μB": 1, "moment_on_the_guest_μB": 0.0, "highest_filled_orbital": {"eV": 4.18, "percent_on_the_guest": 1}, "lowest_empty_orbital": {"eV": 4.53, "percent_on_the_guest": 0}}}}, "HSE06": {"moments_and_shares": "Hirshfeld's and Voronoi's, in our DFT code", "nearest_atoms_of_the_replaced_atom_Å": {"Zr": [2.04, 2.15], "Hf": [2.14], "O": [2.53]}, "by_charge": {"+6": {"is_settled": false, "nearest_atoms_Å": {"O": [1.88, 1.99]}, "guest_off_its_site_Å": 1.6, "largest_move_of_a_host_atom_Å": 0.75, "the_cell's_moment_μB": 0, "highest_filled_orbital": {"eV": -0.01, "percent_on_the_guest": 0}, "lowest_empty_orbital": {"eV": 4.57, "percent_on_the_guest": 23}}, "+4": {"is_settled": false, "nearest_atoms_Å": {"O": [1.94, 2.08], "Zr": [2.47]}, "guest_off_its_site_Å": 1.29, "largest_move_of_a_host_atom_Å": 0.87, "the_cell's_moment_μB": 0, "highest_filled_orbital": {"eV": 0.1, "percent_on_the_guest": 34}, "lowest_empty_orbital": {"eV": 4.16, "percent_on_the_guest": 28}}, "+2": {"is_settled": false, "nearest_atoms_Å": {"O": [1.85], "Zr": [2.45, 2.58], "Hf": [2.52]}, "guest_off_its_site_Å": 0.18, "largest_move_of_a_host_atom_Å": 0.78, "the_cell's_moment_μB": 0, "highest_filled_orbital": {"eV": 0.41, "percent_on_the_guest": 38}, "lowest_empty_orbital": {"eV": 4.81, "percent_on_the_guest": 34}}, "0": {"is_settled": false, "nearest_atoms_Å": {"Zr": [2.42, 2.57, 2.91], "Hf": [2.48], "O": [2.64, 2.72, 2.73, 2.82, 2.84, 2.94]}, "guest_off_its_site_Å": 0.47, "largest_move_of_a_host_atom_Å": 0.43, "the_cell's_moment_μB": 0, "highest_filled_orbital": {"eV": 1.28, "percent_on_the_guest": 48}, "lowest_empty_orbital": {"eV": 5.66, "percent_on_the_guest": 2}}, "-1": {"is_settled": false, "nearest_atoms_Å": {"Zr": [2.43, 2.56, 2.94], "Hf": [2.48], "O": [2.66, 2.74, 2.76, 2.85, 2.86, 2.97, 3.03]}, "guest_off_its_site_Å": 0.44, "largest_move_of_a_host_atom_Å": 0.47, "the_cell's_moment_μB": 1, "moment_on_the_guest_μB": 0.03, "highest_filled_orbital": {"eV": 4.68, "percent_on_the_guest": 3}, "lowest_empty_orbital": {"eV": 5.7, "percent_on_the_guest": 0}}, "-2": {"is_settled": false, "nearest_atoms_Å": {"Zr": [2.44, 2.55, 3.03], "Hf": [2.46], "O": [2.69, 2.71, 2.84, 2.85, 2.93, 2.95, 3.02]}, "guest_off_its_site_Å": 0.33, "largest_move_of_a_host_atom_Å": 0.58, "the_cell's_moment_μB": 0, "highest_filled_orbital": {"eV": 4.43, "percent_on_the_guest": 1}, "lowest_empty_orbital": {"eV": 5.72, "percent_on_the_guest": 1}}}}, "DD-RSH-CAM": {"moments_and_shares": "Hirshfeld's and Voronoi's, in our DFT code", "nearest_atoms_of_the_replaced_atom_Å": {"Zr": [2.03, 2.13], "Hf": [2.15], "O": [2.52]}, "by_charge": {"+6": {"is_settled": false, "nearest_atoms_Å": {"O": [1.73, 1.86, 1.96]}, "guest_off_its_site_Å": 1.65, "largest_move_of_a_host_atom_Å": 0.75, "the_cell's_moment_μB": 0, "highest_filled_orbital": {"eV": 0.01, "percent_on_the_guest": 4}, "lowest_empty_orbital": {"eV": 5.61, "percent_on_the_guest": 21}}, "+4": {"is_settled": false, "nearest_atoms_Å": {"O": [1.92, 2.06], "Zr": [2.46]}, "guest_off_its_site_Å": 1.32, "largest_move_of_a_host_atom_Å": 0.87, "the_cell's_moment_μB": 0, "highest_filled_orbital": {"eV": 0.29, "percent_on_the_guest": 38}, "lowest_empty_orbital": {"eV": 5.18, "percent_on_the_guest": 27}}, "+2": {"is_settled": false, "nearest_atoms_Å": {"O": [1.83], "Zr": [2.45, 2.59], "Hf": [2.53]}, "guest_off_its_site_Å": 0.18, "largest_move_of_a_host_atom_Å": 0.8, "the_cell's_moment_μB": 0, "highest_filled_orbital": {"eV": 0.65, "percent_on_the_guest": 42}, "lowest_empty_orbital": {"eV": 5.86, "percent_on_the_guest": 32}}, "0": {"is_settled": false, "nearest_atoms_Å": {"Zr": [2.44, 2.55, 2.95], "Hf": [2.49], "O": [2.63, 2.72, 2.73, 2.83, 2.84, 2.95, 3.04]}, "guest_off_its_site_Å": 0.49, "largest_move_of_a_host_atom_Å": 0.45, "the_cell's_moment_μB": 0, "highest_filled_orbital": {"eV": 1.57, "percent_on_the_guest": 52}, "lowest_empty_orbital": {"eV": 6.65, "percent_on_the_guest": 1}}, "-1": {"is_settled": false, "nearest_atoms_Å": {"Zr": [2.43, 2.54, 2.98], "Hf": [2.48], "O": [2.64, 2.73, 2.76, 2.85, 2.86, 2.98, 3.02]}, "guest_off_its_site_Å": 0.45, "largest_move_of_a_host_atom_Å": 0.47, "the_cell's_moment_μB": 1, "moment_on_the_guest_μB": 0.03, "highest_filled_orbital": {"eV": 5.08, "percent_on_the_guest": 3}, "lowest_empty_orbital": {"eV": 6.7, "percent_on_the_guest": 0}}, "-2": {"is_settled": false, "nearest_atoms_Å": {"Zr": [2.44, 2.54], "Hf": [2.47], "O": [2.69, 2.7, 2.84, 2.85, 2.94, 2.95, 3.04]}, "guest_off_its_site_Å": 0.34, "largest_move_of_a_host_atom_Å": 0.58, "the_cell's_moment_μB": 0, "highest_filled_orbital": {"eV": 4.81, "percent_on_the_guest": 1}, "lowest_empty_orbital": {"eV": 6.7, "percent_on_the_guest": 1}}}}}, "structure": {"host": {"relaxed_in": "r²SCAN", "relaxed_by": "our DFT code", "cell": {"a": 5.051, "b": 5.078, "c": 5.266, "beta": 90.03}, "sites": [["Hf", "2a", 0.2324, 0, 0.032], ["Zr", "2a", 0.234, 0.501, 0.4687], ["O", "2a", 0.0368, 0.2497, 0.7328], ["O", "2a", 0.0386, 0.7501, 0.7708], ["O", "2a", 0.428, 0.1385, 0.3663], ["O", "2a", 0.4337, 0.6431, 0.1328]], "starting_structure": "an ordered model of a disordered alloy, made by putting other elements into a structure from the Materials Project or the Crystallography Open Database and relaxing it with the learned potential PET-OMat"}, "defect_in_r²SCAN": {"supercell_vectors_Å": [[-0.005, 0.0, 10.532], [10.099, 0.0, 5.265], [-0.002, 10.155, 5.266]], "the_16_nearest_atoms_from_the_guest_by_charge_Å": {"+6": [["O", -0.81, -1.04, 1.12], ["O", -1.21, 1.23, 0.33], ["O", -1.08, -0.96, -1.23], ["O", 1.27, 0.65, 1.41], ["O", 1.52, -1.67, 0.28], ["O", -0.97, 1.4, -2.2], ["Zr", 2.81, -0.09, -0.27], ["Hf", -0.06, -0.19, 2.9], ["Zr", -2.89, -0.26, -0.32], ["Zr", 0.04, -2.88, -0.52], ["Zr", -0.22, 2.82, -0.84], ["O", 0.98, -1.74, -2.23], ["Hf", -0.1, -0.18, -3.18], ["O", 1.53, 3.11, 0.17], ["O", -1.49, 1.24, 3.24], ["O", 1.03, -1.9, 3.14]], "+4": [["O", 0.54, -1.57, 0.71], ["O", 0.58, 0.82, 1.72], ["O", -0.09, -1.21, -1.69], ["Zr", 2.37, 0.52, 0.33], ["Zr", -1.38, -2.31, -0.08], ["O", -2.14, -0.95, 1.56], ["Hf", -1.27, 0.36, -2.62], ["O", -2.04, 1.65, 1.34], ["O", -2.58, -0.91, -1.22], ["O", 2.64, -0.9, -1.13], ["O", -2.2, 1.65, -1.3], ["Hf", -1.2, 0.34, 2.99], ["Zr", -1.19, 3.11, 0.0], ["O", 2.56, 1.76, -1.32], ["O", 0.48, 1.18, -3.15], ["Zr", -3.44, 0.36, 0.3]], "+2": [["O", 0.31, 0.16, -1.86], ["Zr", 2.06, -0.76, 1.11], ["Hf", -1.53, -0.77, -1.84], ["Zr", -1.25, 2.16, 0.64], ["O", 0.62, 0.04, 2.6], ["O", -2.57, 0.68, -0.65], ["O", 2.63, 0.63, -0.63], ["O", -0.23, -2.56, -1.26], ["O", -2.07, 0.67, 1.98], ["O", -0.13, 2.74, -1.1], ["O", 0.7, -2.54, 1.46], ["O", 0.52, 2.66, 1.53], ["Hf", 1.57, 1.97, -1.95], ["O", -2.6, -1.92, -0.51], ["O", 2.6, -1.97, -0.47], ["Zr", -1.06, -3.15, 0.57]], "0": [["Zr", 2.26, -0.44, 0.75], ["Hf", -0.96, -0.38, -2.24], ["Zr", -0.9, 2.37, 0.31], ["O", -2.23, 0.98, -1.03], ["O", 1.02, 0.31, 2.52], ["O", -1.86, 1.02, 1.74], ["O", 0.11, -2.33, -1.63], ["O", 1.06, -2.38, 1.13], ["Zr", -0.76, -2.81, 0.24], ["O", -2.28, -1.62, -0.9], ["O", 0.81, 0.37, -2.89], ["O", -1.8, -1.6, 1.87], ["O", 2.86, 0.89, -0.94], ["Zr", -3.11, -0.33, 0.6], ["O", 0.87, 2.87, 1.19], ["O", 0.16, 2.91, -1.47]], "-1, not settled": [["Zr", 2.27, -0.47, 0.77], ["Hf", -0.98, -0.39, -2.22], ["Zr", -0.93, 2.36, 0.32], ["O", -2.25, 0.97, -1.02], ["O", 0.99, 0.32, 2.54], ["O", -1.88, 1.01, 1.74], ["O", 0.09, -2.34, -1.63], ["O", 1.05, -2.41, 1.14], ["Zr", -0.77, -2.82, 0.24], ["O", -2.3, -1.63, -0.9], ["O", 0.79, 0.35, -2.89], ["O", -1.81, -1.61, 1.87], ["O", 2.86, 0.89, -0.96], ["Zr", -3.13, -0.33, 0.6], ["O", 0.84, 2.87, 1.19], ["O", 0.14, 2.89, -1.47]]}}}, "notes": {"on all the methods": ["Charges from +6 to −2 were calculated, in a supercell of 96 atoms whose images lie 10.5 Å apart. There, at one mean-value k-point, away from Γ, VASP relaxed 265 defect structures with PBEsol, and then, with r²SCAN, the best at each charge that the defect held. A relaxation stops, often at its first step in the second functional, once it is predicted to gain under 4 meV more in the first or 8 meV in the second (16 after its first step), and that gain is counted. One that runs out of steps may have up to 50 meV left. The size correction (after Kumagai and Oba) uses a static permittivity of 20 to 26 by axis. Of the structures in PBEsol, 60 began from random distortions on the reported site, at charges of +4, +3, +2, +1, 0, −1 and −2. Where PBEsol left other forms near the best there, the lowest few were relaxed in r²SCAN too. Last, twelve in PBEsol began from the best structure of a nearby charge. That stage found no clearly lower state that is counted. Since the first supercell's size can decide between close structures, three more of them, at a charge of +4, were relaxed in r²SCAN in a larger one too. No clearly lower state came of that. After all that, two more structures on the reported site were supplied, since earlier runs suggested a lower state or a further stable charge. At +6 there was one that this study's own search had found and set aside, since atoms that it pushes outwards end in the far half of the first supercell. At +5 there was one that we had relaxed in PBEsol from a form that this study's own search had set aside. Each was relaxed in r²SCAN in the first supercell and, if it was sound there, in the larger one, which decides. At +6 and +5 it gave the only state that the defect holds by itself in r²SCAN. A form that had been set aside was also relaxed in PBEsol at any nearby charges that the defect held, and was supplied there only if it then seemed likely to win. Any other site is compared with this one as it was before those finds. Each of three sites of O had its own search through the charges. The numbers here are for the site O3, on which the defect costs least in r²SCAN, to within 0.1 eV, in mid-gap. Of the four sites that O has, only three were calculated.", "The levels on the other sites are only for information, and are from r²SCAN's energies in the first supercell, counted from HSE06's valence-band top. On O2 it costs 0.82 eV more in mid-gap, and has (+6/+4) at 1.32 eV; (+4/+2) at 1.82 eV; (+2/0) at 2.19 eV; (0/−2) at 5.02 eV. On O1 it costs 0.85 eV more in mid-gap, and has (+6/+2) at 1.86 eV; (+2/0) at 2.21 eV; (0/−1) at 4.84 eV; (−1/−2) at 4.98 eV.", "An electron that might trap itself beside it wasn't sought.", "Only the nearest neighbours are listed, so longer bonds may be left out.", "An element's sites are numbered in the order in which the structure lists them.", "Every value leaves out spin–orbit coupling, which in r²SCAN narrows the host's gap by 0.03 eV (1%).", "The host was relaxed with its symmetry kept. On a coarser k-mesh that both codes took, VASP's gap with the supercell's PAW files differs from our DFT code's in HSE06 by −0.027 eV (−0.5%), and in DD-RSH-CAM by −0.045 eV (−0.7%). The conduction-band bottom is set by our DFT code's gap, so depths below it from VASP's cells would change by as much against VASP's own.", "DD-RSH-CAM's share of exact exchange comes from the electronic permittivity in r²SCAN, and wasn't made self-consistent. Fitted to the screening in the random-phase approximation on r²SCAN's bands, its inverse range is 1.51 Å⁻¹.", "The search can still miss a lower structure. In 91 settled defects of a random sample, twelve further random starting structures at each charge that they held lowered the least energy at some Fermi level by over 0.1 eV in 11, in r²SCAN's first supercell. The median of those falls was 0.4 eV (17% of the gap), and the largest 1.9 eV. Counting unstable charges too, 27 of 424 states fell by over 0.1 eV. This record's values include no such further random structures.", "To scale any error here, 0.1 eV is 1.8% of this crystal's gap in HSE06. The tests and other runs of ours that the methods' notes cite mostly used earlier builds of the programs."], "on r²SCAN": ["Aligned by the mean electrostatic potential, HSE06's valence-band top lies 0.73 eV below r²SCAN's, and its conduction-band bottom 0.41 eV above r²SCAN's, whose gap is 4.57 eV with the supercell's settings. Unless it is said below, a deep level stays put while those edges move, so its depth changes by that edge's shift.", "With r²SCAN, VASP also relaxed the states that are stable or nearly so in a larger supercell, of 192 atoms whose images lie 14.3 Å apart, and corrected them likewise. That changed their energies by +0.78 eV at +6, +0.50 eV at +5, +0.18 eV at +4, +0.02 eV at +3, −0.04 eV at +2, +0.01 eV at +1, +0.01 eV at 0, 0.00 eV at −1 and +0.04 eV at −2. The results include those changes, while the structures and the relaxation that follows a capture are the first cell's. Any other charge takes the change of the nearest one that was repeated. Counting from the valence-band top, the first cell alone gave (+6/+4) at 1.25 eV; (+4/+2) at 1.38 eV; (+2/0) at 1.99 eV; (0/−1) at 5.54 eV. Not all of that is settled. A still larger cell might move (+6/+4) and (+4/+2) by up to as much again, either way.", "The level (+6/+4) takes more than one electron at once (negative U), and there the charge +5 lies 0.80 eV higher. The level (+4/+2) takes more than one electron at once (negative U), and there the charge +3 lies 0.33 eV higher. The level (+2/0) takes more than one electron at once (negative U), and there the charge +1 lies 0.12 eV higher. At a charge of −1 the electron has a wide orbital made of the band's own states, so that electron's energy is counted from the conduction-band bottom, and moves with it from r²SCAN to HSE06.", "At a charge of 0, it has 3 Zr at 2.42 to 2.92 Å, 1 Hf at 2.47 Å and 6 O at 2.64 to 2.94 Å, where O had 2 Zr at 2.04 to 2.15 Å, 1 Hf at 2.14 Å and 6 O at 2.53 to 3.11 Å, and lies 0.4 Å off the site. At a charge of −1, with one unpaired electron and 41% of the atoms' spin on one Zr, it has 3 Zr at 2.44 to 2.93 Å, 1 Hf at 2.46 Å and 6 O at 2.65 to 2.96 Å, where O had 2 Zr at 2.04 to 2.15 Å, 1 Hf at 2.14 Å and 6 O at 2.53 to 3.11 Å, and lies 0.4 Å off the site. At a charge of +2, it has 1 O at 1.90 Å, where O had 2 Zr at 2.04 to 2.15 Å and 1 Hf at 2.14 Å (of which 1 Hf is now 2.51 Å away and 2 Zr are now 2.46 to 2.58 Å away), and one O atom has moved 0.7 Å towards the defect's site.", "These energies put the crystal 19 meV per atom above its competing phases of other formulas, which is within the functional's error, so it is taken as level with them, which narrows the chemical potentials' range or fixes them.", "At a charge of +2 the defect can capture an electron from the conduction-band bottom, which frees 3.57 eV. The atoms then move, by 7.2 amu^½ Å in mass-weighted distance, and give 2.39 eV to phonons, so the emission peaks at 1.18 eV. Of that relaxation, 0.29 eV is the correction for the cell's size, mostly for the ions' polarisation beyond it. The motion and its forces are only those within the cell. By the forces that set off that motion, the phonons' mean energy is 45 meV, and so the Huang–Rhys factor is 53. That makes the band 0.78 eV wide at half its height in the cold, and 0.92 eV at 300 K. The two states' parabolas cross 0.15 eV up, which is the classical barrier to capture without light. Any error in HSE06's gap passes into these energies. This capture is at the level (+2/+1), 2.14 eV above the valence-band top and 3.57 eV below the conduction-band bottom. That isn't among the levels above, since the state at a charge of +1 misses being stable by 0.12 eV where it comes nearest. In that state, with one unpaired electron and 64% of the atoms' spin on one Se and one O, it has 2 Zr at 2.44 to 2.59 Å, 5 O at 2.49 to 2.83 Å and 1 Hf at 2.58 Å, where O had 2 Zr at 2.04 to 2.15 Å, 1 Hf at 2.14 Å and 3 O at 2.53 to 2.82 Å, and lies 0.5 Å off the site. Stiff modes rule the phonons' mean energy, so the Huang–Rhys factor is a lower bound. The electron is taken from its band's edge, though by this method it first traps itself in this crystal, by 0.38 eV, which would lower the zero-phonon line by as much. In our tests of an earlier version of this method in GaN, emission peaks were 0.15 to 0.9 eV too low, or 4 to 26% of its gap.", "At a charge of +6 the correction for the cell's size is 2.8 eV. It takes the charge as a point, and hasn't been tested here at so high a charge, so what rests on that state is less sure than usual. The study stops at a charge of +6, though the defect may have more electrons to lose. So a level may be missing, and the formation energy too high where the Fermi level is low.", "At a charge of −1, but for the move of the conduction-band bottom to HSE06's, electrons are bound hardly more deeply than in the perfect crystal, if at all, and may lie on the host. So that charge isn't counted. Whether a charge more negative than 0 is stable isn't known, since that turns on an energy that this method can't give.", "These numbers aren't settled, and are only for information. With the Fermi level at the valence-band top, the formation energy came out at 9.02 eV at a charge of −1 and 14.80 eV at −2. Counted from the valence-band top, the runs put the level (0/−1) at 5.53 eV.", "O₂ is taken as no richer than at 1000 K and 1 bar, and all else is at 0 K. With the Fermi level less than 0.83 eV above the valence-band top its energy is below zero, so it would form until it had pushed the Fermi level back.", "The size correction reaches 2.8 eV in the first supercell, so the energy at a charge of +6, +5 and +4 is less sure. HSE06 often makes so wide a gap too narrow, by a few tenths of an eV or, in the widest, by over 2 eV, so levels may lie further from one edge or both than is given, and one just inside the true gap may be missed. The edges' error also passes into the formation energies of charged states, and of those with a shallow or localised carrier.", "The chemical potentials rest on energies at 0 K in r²SCAN, by our DFT code, of the elements, the host and any competing phases, each relaxed within its symmetry and searched for lower magnetic states in small cells. Those phases were picked from lists of known and predicted crystals by earlier calculations and learned potentials' estimates, so one may have been missed. Unmeasured cells that seem to be only the host with a little of the guest weren't counted.", "The formation energy depends only on the difference between the two chemical potentials, and other pairs may give the same.", "Between the charges 0 and −1 this Se's Bader charge changes by only 0.03 e, so the carriers that make that difference probably lie mostly on the host's atoms."], "on HSE06": ["Our DFT code then relaxed the perfect cell and ten of the defect's structures in HSE06, on the same lattice. The perfect cell's atoms moved by up to 0.02 Å, which gained 0.13 eV, and the defect's structures were given the same moves beforehand. The valence-band top and the gap of 5.74 eV are HSE06's by our DFT code for the crystal's own cell, whose atoms were relaxed likewise, but on a k-mesh and with its symmetry kept. That widened the gap by 0.03 eV.", "The study in r²SCAN has these doubts. At a charge of −1, but for the move of the conduction-band bottom to HSE06's, electrons are bound hardly more deeply than in the perfect crystal, if at all, and may lie on the host. So that charge isn't counted. Whether a charge more negative than 0 is stable isn't known, since that turns on an energy that this method can't give. The hybrid started only from what was supplied, and from that study's structures and what those became in the other hybrid, so a level beside a charge of −1 isn't settled here either.", "A charge of −2 isn't counted, since its last carriers may belong to the host, and stay near the defect only in so small a cell. But it may be a real state of the defect.", "At each structure's end our DFT code searched for a lower electronic state, with the net spin free. The atoms were held in that search, so it can miss a state that is lower only once they have moved. For the states that count it found none more than 0.03 eV lower.", "At a charge of −2 the defect was also relaxed from the structure and spin that it has in DD-RSH-CAM, which gave the state that counts, whose gain on relaxing is from there. Last, this hybrid relaxed the defect straight from each supplied structure. At +6 and +5 that gave the state that counts, whose gain on relaxing is from there.", "With r²SCAN, VASP also relaxed the states that are stable or nearly so in a larger supercell, of 192 atoms whose images lie 14.3 Å apart, and corrected them likewise. That changed their energies by +0.78 eV at +6, +0.50 eV at +5, +0.18 eV at +4, +0.02 eV at +3, −0.04 eV at +2, +0.01 eV at +1, +0.01 eV at 0, 0.00 eV at −1 and +0.04 eV at −2. HSE06 wasn't run in that cell, and its energies at those charges are given the same changes. A still larger cell might move a level by up to as much again, either way. Any other charge takes the change of the nearest one that was repeated.", "As the Fermi level rises through the gap, the defect's charge seems to go from +6 to +4, then +2, then 0, then −1, then −2. (+6/+4) lies 1.12 eV above the valence-band top and 4.62 eV below the conduction-band bottom. It takes more than one electron at once (negative U), and there the charge +5 lies 0.93 eV higher. (+4/+2) lies 1.36 eV above the valence-band top and 4.38 eV below the conduction-band bottom. It takes more than one electron at once (negative U), and there the charge +3 lies 0.47 eV higher. (+2/0) lies 2.12 eV above the valence-band top and 3.62 eV below the conduction-band bottom. It takes more than one electron at once (negative U), and there the charge +1 lies 0.25 eV higher. (0/−1) isn't settled, and came out 5.30 eV above the valence-band top and 0.43 eV below the conduction-band bottom. (−1/−2) isn't settled, and came out 5.44 eV above the valence-band top and 0.29 eV below the conduction-band bottom.", "Counting from the valence-band top, the study from r²SCAN's energies, in HSE06's gap of 5.71 eV on r²SCAN's structure, has (+6/+4) at 0.95 eV; (+4/+2) at 1.27 eV; (+2/0) at 2.02 eV; (0/−1) at 5.53 eV. Not all of that study's levels are settled.", "At a charge of 0, it has 3 Zr at 2.42 to 2.91 Å, 1 Hf at 2.48 Å and 6 O at 2.64 to 2.94 Å, where O had 2 Zr at 2.03 to 2.15 Å, 1 Hf at 2.15 Å and 6 O at 2.53 to 3.13 Å, and lies 0.5 Å off the site. At a charge of −1, with one unpaired electron and 46% of the atoms' spin on one Zr, it has 3 Zr at 2.43 to 2.94 Å, 1 Hf at 2.48 Å and 5 O at 2.66 to 2.86 Å, where O had 2 Zr at 2.03 to 2.15 Å, 1 Hf at 2.15 Å and 5 O at 2.53 to 2.98 Å, and lies 0.4 Å off the site. At a charge of +2, it has 1 O at 1.85 Å, where O had 2 Zr at 2.03 to 2.15 Å and 1 Hf at 2.15 Å (of which 1 Hf is now 2.52 Å away and 2 Zr are now 2.45 to 2.58 Å away), and one O atom has moved 0.8 Å towards the defect's site. At a charge of −2, it has 2 Zr at 2.44 to 2.55 Å, 1 Hf at 2.46 Å and 6 O at 2.69 to 2.95 Å, where O had 2 Zr at 2.03 to 2.15 Å, 1 Hf at 2.15 Å and 6 O at 2.53 to 2.98 Å, and lies 0.3 Å off the site.", "The defect's own relaxation in HSE06 gained 0.13 eV at +6, 0.09 eV at +5, 0.05 eV at +4, 0.04 eV at +3, 0.03 eV at +2, 0.02 eV at +1, 0.01 eV at 0, 0.03 eV at −1 and 0.04 eV at −2.", "The following capture's numbers are only for information, and aren't settled, since one of its two states isn't counted as stable. At a charge of +2 the defect can capture an electron from the conduction-band bottom, which frees 3.37 eV. The atoms then move, by 7.3 amu^½ Å in mass-weighted distance, and give 2.51 eV to phonons, so the emission peaks at 0.86 eV. Of that relaxation, 0.30 eV is the correction for the cell's size, mostly for the ions' polarisation beyond it. The motion and its forces are only those within the cell. By the forces that set off that motion, the phonons' mean energy is 48 meV, and so the Huang–Rhys factor is 52. That makes the band 0.82 eV wide at half its height in the cold, and 0.96 eV at 300 K. The two states' parabolas cross 0.07 eV up, which is the classical barrier to capture without light. Any error in HSE06's gap passes into these energies. This capture is at the level (+2/+1), 2.37 eV above the valence-band top and 3.37 eV below the conduction-band bottom. That isn't among the levels above, since the state at a charge of +1 misses being stable by 0.25 eV where it comes nearest. In that state, with one unpaired electron and 69% of the atoms' spin on one Se and one O, it has 2 Zr at 2.42 to 2.57 Å, 5 O at 2.44 to 2.87 Å and 1 Hf at 2.60 Å, where O had 2 Zr at 2.03 to 2.15 Å, 1 Hf at 2.15 Å and 4 O at 2.53 to 2.98 Å, and lies 0.5 Å off the site.", "That near the conduction-band bottom, and at so high a charge, (−1/−2) may not lie in the gap at all, given the error of the correction for the cell's size. At a charge of +6 the correction for the cell's size is 1.8 eV. It takes the charge as a point, and hasn't been tested here at so high a charge, so what rests on that state is less sure than usual. The study stops at a charge of +6, though the defect may have more electrons to lose. So a level may be missing where the Fermi level is low.", "HSE06 often makes so wide a gap too narrow, by a few tenths of an eV or, in the widest, by over 2 eV, so levels may lie further from one edge or both than is given, and one just inside the true gap may be missed."], "on DD-RSH-CAM": ["Our DFT code then relaxed the perfect cell and ten of the defect's structures in DD-RSH-CAM, on the same lattice. The perfect cell's atoms moved by up to 0.06 Å, which gained 0.25 eV, and the defect's structures were given the same moves beforehand. The valence-band top and the gap of 6.72 eV are DD-RSH-CAM's by our DFT code for the crystal's own cell, whose atoms were relaxed likewise, but on a k-mesh and with its symmetry kept. That widened the gap by 0.06 eV. DD-RSH-CAM's share of exact exchange falls from 100% at short range to 20% at long range, which is the inverse of the crystal's electronic permittivity, and is half way between at 0.3 Å. Where a band edge is made of d levels whose shell isn't full, DD-RSH-CAM's gap can be far too wide: by 1 to 3 eV in the monoxides from MnO to NiO (Liu et al., 2020, J. Phys.: Condens. Matter 32, 015502). In our tests it is 0.7 eV too wide in TiO₂, whose shell is empty, and in LiCoO₂, whose cobalt has no moment, it is 6.5 eV where HSE06 gives 4.2.", "The study in r²SCAN has these doubts. At a charge of −1, but for the move of the conduction-band bottom to HSE06's, electrons are bound hardly more deeply than in the perfect crystal, if at all, and may lie on the host. So that charge isn't counted. Whether a charge more negative than 0 is stable isn't known, since that turns on an energy that this method can't give. The hybrid started only from what was supplied, and from that study's structures and what those became in the other hybrid, so a level beside a charge of −1 isn't settled here either.", "A charge of −2 isn't counted, since its last carriers may belong to the host, and stay near the defect only in so small a cell. But it may be a real state of the defect.", "At each structure's end our DFT code searched for a lower electronic state, with the net spin free. The atoms were held in that search, so it can miss a state that is lower only once they have moved. For the states that count it found none more than 0.03 eV lower.", "At a charge of −2 the defect was also relaxed from the structure and spin that it has in HSE06, which gave no clearly lower state that it holds tightly. Last, this hybrid relaxed the defect straight from each supplied structure. At +6 and +5 that gave the state that counts, whose gain on relaxing is from there.", "With r²SCAN, VASP also relaxed the states that are stable or nearly so in a larger supercell, of 192 atoms whose images lie 14.3 Å apart, and corrected them likewise. That changed their energies by +0.78 eV at +6, +0.50 eV at +5, +0.18 eV at +4, +0.02 eV at +3, −0.04 eV at +2, +0.01 eV at +1, +0.01 eV at 0, 0.00 eV at −1 and +0.04 eV at −2. DD-RSH-CAM wasn't run in that cell, and its energies at those charges are given the same changes. A still larger cell might move a level by up to as much again, either way. Any other charge takes the change of the nearest one that was repeated.", "As the Fermi level rises through the gap, the defect's charge seems to go from +6 to +4, then +2, then 0, then −1, then −2. (+6/+4) lies 1.95 eV above the valence-band top and 4.77 eV below the conduction-band bottom. It takes more than one electron at once (negative U), and there the charge +5 lies 0.93 eV higher. (+4/+2) lies 1.98 eV above the valence-band top and 4.75 eV below the conduction-band bottom. It takes more than one electron at once (negative U), and there the charge +3 lies 0.47 eV higher. (+2/0) lies 2.77 eV above the valence-band top and 3.95 eV below the conduction-band bottom. It takes more than one electron at once (negative U), and there the charge +1 lies 0.31 eV higher. (0/−1) isn't settled, and came out 5.99 eV above the valence-band top and 0.73 eV below the conduction-band bottom. (−1/−2) isn't settled, and came out 6.08 eV above the valence-band top and 0.65 eV below the conduction-band bottom.", "Counting from the valence-band top, the study from r²SCAN's energies, in HSE06's gap of 5.7 eV, has (+6/+4) at 0.95 eV; (+4/+2) at 1.27 eV; (+2/0) at 2.02 eV; (0/−1) at 5.53 eV. That puts (+6/+4) 4.75 eV, (+4/+2) 4.43 eV, (+2/0) 3.69 eV and (0/−1) 0.18 eV below HSE06's conduction-band bottom. Not all of that study's levels are settled.", "At a charge of 0, it has 3 Zr at 2.44 to 2.95 Å, 1 Hf at 2.49 Å and 6 O at 2.63 to 2.95 Å, where O had 2 Zr at 2.03 to 2.13 Å, 1 Hf at 2.16 Å and 5 O at 2.53 to 2.99 Å, and lies 0.5 Å off the site. At a charge of −1, with one unpaired electron and 48% of the atoms' spin on one Zr, it has 2 Zr at 2.43 to 2.54 Å, 1 Hf at 2.48 Å and 5 O at 2.64 to 2.86 Å, where O had 2 Zr at 2.03 to 2.13 Å, 1 Hf at 2.16 Å and 5 O at 2.53 to 2.99 Å, and lies 0.5 Å off the site. At a charge of +2, it has 1 O at 1.83 Å, where O had 2 Zr at 2.03 to 2.13 Å and 1 Hf at 2.16 Å (of which 1 Hf is now 2.53 Å away and 2 Zr are now 2.45 to 2.59 Å away), and one O atom has moved 0.8 Å towards the defect's site. At a charge of −2, it has 2 Zr at 2.44 to 2.54 Å, 1 Hf at 2.47 Å and 6 O at 2.69 to 2.95 Å, where O had 2 Zr at 2.03 to 2.13 Å, 1 Hf at 2.16 Å and 6 O at 2.53 to 2.99 Å, and lies 0.3 Å off the site.", "The defect's own relaxation in DD-RSH-CAM gained 0.46 eV at +6, 0.23 eV at +5, 0.16 eV at +4, 0.11 eV at +3, 0.08 eV at +2, 0.05 eV at +1, 0.05 eV at 0, 0.08 eV at −1 and 0.35 eV at −2.", "The following capture's numbers are only for information, and aren't settled, since one of its two states isn't counted as stable. At a charge of +2 the defect can capture an electron from the conduction-band bottom, which frees 3.64 eV. The atoms then move, by 7.8 amu^½ Å in mass-weighted distance, and give 2.55 eV to phonons, so the emission peaks at 1.09 eV. Of that relaxation, 0.30 eV is the correction for the cell's size, mostly for the ions' polarisation beyond it. The motion and its forces are only those within the cell. By the forces that set off that motion, the phonons' mean energy is 49 meV, and so the Huang–Rhys factor is 52. That makes the band 0.83 eV wide at half its height in the cold, and 0.97 eV at 300 K. The two states' parabolas cross 0.12 eV up, which is the classical barrier to capture without light. Any error in DD-RSH-CAM's gap passes into these energies. This capture is at the level (+2/+1), 3.08 eV above the valence-band top and 3.64 eV below the conduction-band bottom. That isn't among the levels above, since the state at a charge of +1 misses being stable by 0.31 eV where it comes nearest. In that state, with one unpaired electron and 72% of the atoms' spin on one Se and one O, it has 5 O at 2.41 to 2.87 Å, 2 Zr at 2.44 to 2.55 Å and 1 Hf at 2.61 Å, where O had 2 Zr at 2.03 to 2.13 Å, 1 Hf at 2.16 Å and 4 O at 2.53 to 2.99 Å, and lies 0.5 Å off the site.", "At a charge of +6 the correction for the cell's size is 1.8 eV. It takes the charge as a point, and hasn't been tested here at so high a charge, so what rests on that state is less sure than usual. The study stops at a charge of +6, though the defect may have more electrons to lose. So a level may be missing where the Fermi level is low."]}, "run_times": ["HSE06 single point, with a search for lower states, in our DFT code, 2 runs (96 atoms): 774 to 1,096 s each on 8 vCPUs (AMD EPYC, Intel Xeon).", "HSE06 relaxation, with a search for lower states, in our DFT code, 11 runs (96 atoms): 505 to 3,593 s each on 8 vCPUs (AMD EPYC, Intel Xeon).", "HSE06 band edges of the host in our DFT code (12 atoms): 17 s on 16 vCPUs (AMD EPYC).", "HSE06 relaxation of the host's own cell in our DFT code (12 atoms): 60 s on 8 vCPUs (Intel Xeon).", "HSE06 band edges of the host in our DFT code (12 atoms): 54 s on 8 vCPUs (Intel Xeon).", "DD-RSH-CAM single point, with a search for lower states, in our DFT code, 2 runs (96 atoms): 1,252 to 1,304 s each on 8 vCPUs (AMD EPYC).", "DD-RSH-CAM relaxation, with a search for lower states, in our DFT code, 11 runs (96 atoms): 1,147 to 10,983 s each on 8 vCPUs (AMD EPYC, Intel Xeon).", "DD-RSH-CAM band edges of the host in our DFT code (12 atoms): 31 s on 16 vCPUs (AMD EPYC).", "DD-RSH-CAM relaxation of the host's own cell in our DFT code (12 atoms): 119 s on 8 vCPUs (AMD EPYC).", "DD-RSH-CAM band edges of the host in our DFT code (12 atoms): 67 s on 8 vCPUs (AMD EPYC).", "HSE06 single point of a reference in our DFT code, 2 runs (2 to 3 atoms): 10 to 26 s each on 8 vCPUs (AMD EPYC).", "r²SCAN single point, with a search for lower states, in our DFT code, 6 runs (96 atoms): 53 to 271 s each on 8 vCPUs (AMD EPYC, Intel Xeon).", "r²SCAN single point of a reference in our DFT code, 2 runs (2 to 3 atoms): 4 to 9 s each on 8 vCPUs (AMD EPYC).", "G₀W₀ of the host in our DFT code (12 atoms): 27 s on 16 vCPUs (AMD EPYC).", "G₀W₀ of a doped supercell in our DFT code, 3 runs (96 atoms): 145 to 282 s each on 16 vCPUs (AMD EPYC, Intel Xeon)."]}